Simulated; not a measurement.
{"formula": "Mg16WAl12", "space_group": "R3m", "property": "orbital make-up of the electronic states", "method": {"name": "r²SCAN, with Löwdin's projections of the states", "program": "our DFT code", "known_error": "In our tests on 61 crystals, our DFT code and VASP agreed within 0.05 eV on a centre and 1 point on a share nine times in ten, but another choice of orbitals often changes a share by 10 to 60% of itself, and typically moves a centre by 0.1 eV, or by 0.3 for an early metal's d and 0.7 for a metal's p."}, "notes": ["Our DFT code projects the states on free atoms' orbitals, made orthogonal by Löwdin's method, and our own script averages over energy, so counts and shares are approximate.", "A shell's centre is the mean energy of the middle 80% of its filled states, over all its element's atoms, and its marks are the means around their 10% and 90% points. Its count includes its share of the bonds, so a formally empty shell has one too.", "Energies are from the Fermi level, and states are counted down to −17 eV. A shell may have gaps between its marks, so its centre is a mean and needn't be a level. Weight in a distant band can pull a mark far out, and the centre too.", "Densities of states are of both spins, and are converged to about 5%, except beside narrow peaks and in dips. Those at the Fermi level are averaged over about 0.1 eV, so beside a steep edge they take in its tail.", "These states are calculated without spin–orbit coupling, which would split W 5d."], "caution": "Some of these results are doubtful; see the notes after them.", "structure": {"cell": {"a": 14.403, "c": 9.327}, "sites": [["Mg", "3a", 0, 0, 0], ["Mg", "9b", 0.0938, 0.9062, 0.4978], ["Mg", "9b", 0.1195, 0.8805, 0.895], ["Mg", "9b", 0.2021, 0.7979, 0.1238], ["Mg", "18c", 0.041, 0.3596, 0.3696], ["W", "3a", 0, 0, 0.2944], ["Al", "9b", 0.2063, 0.7937, 0.6138], ["Al", "9b", 0.27, 0.73, 0.386], ["Al", "18c", 0.0008, 0.1816, 0.1917]], "relaxed_in": "r²SCAN", "starting_structure": "a calculated one from the Alexandria database"}, "values": {"filled_shells": {"W 5d": {"electrons_per_atom": 5.6, "centre_eV": -1.62, "lower_mark_eV": -4.2, "upper_mark_eV": -0.3}, "Al 3p": {"electrons_per_atom": 3.0, "centre_eV": -3.25, "lower_mark_eV": -6.6, "upper_mark_eV": -0.8}}, "states_at_the_fermi_level_per_eV_per_atom": 0.35, "mean_states_per_eV_per_atom_in_ranges_from_the_fermi_level": {"−1.5 to 0 eV": 0.39, "−0.3 to 0 eV": 0.35, "0 to 0.3 eV": 0.39, "0 to 1.5 eV": 0.42}, "shares_at_the_fermi_level_percent": {"Al 3p": 36, "W 5d": 17, "the rest": 47}, "states_at_the_fermi_level_per_eV_per_atom_of_its_element": {"W 5d": 1.73, "Al 3p": 0.31}}, "ground_state": {"method": "r²SCAN", "program": "our DFT code", "energy_above_hull_meV_per_atom": 84, "magnetic_order": "none"}, "notes_on_the_results": {"notes": ["Within 1.5 eV of the Fermi level the density of states, per eV and atom and averaged over about 0.1 eV, is highest (0.49) at −0.80 eV. Within 1.5 eV of the Fermi level it is lowest (0.33) at −0.10 eV.", "The rest of the states lies in shells that aren't named, such as most elements' outer s, or in no orbital, as between the atoms. At the Fermi level it is so large that the named shells are a poor description. Most metals' empty p shells aren't projected on, so their neighbours' counts and shares take in part of that weight."]}, "run_times": {"this_property": ["Our DFT code, r²SCAN single point with density of states (29 atoms, 5×5×5 k-mesh, 9×9×9 k-mesh for the density of states): 2.8 min on 16 vCPUs (Intel Xeon)."]}}